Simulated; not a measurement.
{"formula": "C20H13ClO3", "space_group": "P-1", "property": "Bader charges", "method": {"name": "r²SCAN+rVV10, with Bader's analysis of the density", "program": "our DFT code", "known_error": "In our tests on over 100 crystals, our DFT code's and VASP's mean charges of an element differed by 0.01 e in the median, and by about 0.3 e at most, in perchlorates, where our DFT code's match a calculation with all the electrons."}, "notes": ["Sites are numbered by element in the order of the structure's list, and are given only where an element's atoms differ by 0.05 e or more.", "A Bader charge is not an oxidation state: in a salt it's usually smaller, and in an alloy it also counts how the atoms share the space.", "Our own script averages the atoms' charges, and gives any maximum of the density on a bond between two like atoms of a non-metal or metalloid to those atoms.", "The remaining notes are on the crystal's structure and ground state.", "In a crystal of molecules, the gap in r²SCAN+rVV10 was typically 35 to 45% narrower than by G₀W₀ in our tests."], "values": {"mean_charges_e": {"C": 0.14, "H": 0.08, "O": -1.19, "Cl": -0.22}, "charges_of_unlike_sites_e": {"C1": 0.0, "C2": 0.02, "C3": 0.0, "C4": 0.01, "C5": -0.04, "C6": -0.05, "C7": 0.48, "C8": 0.04, "C9": 1.04, "C10": -0.04, "C11": -0.04, "C12": -0.03, "C13": -0.03, "C14": -0.04, "C15": -0.04, "C16": -0.04, "C17": -0.03, "C18": -0.01, "C19": -0.04, "C20": 1.6, "H1": 0.06, "H2": 0.07, "H3": 0.09, "H4": 0.1, "H5": 0.07, "H6": 0.09, "H7": 0.07, "H8": 0.05, "H9": 0.08, "H10": 0.11, "H11": 0.08, "H12": 0.07, "H13": 0.08}, "mean_basin_volumes_Å3": {"C": 10.4, "H": 6.4, "O": 15.8, "Cl": 29.5}}, "structure": {"cell": {"a": 9.039, "b": 9.703, "c": 9.666, "alpha": 96.21, "beta": 113.29, "gamma": 101.72}, "sites": [["C", "2i", 0.0398, 0.4524, 0.1627], ["C", "2i", 0.0584, 0.8377, 0.8362], ["C", "2i", 0.1031, 0.222, 0.1795], ["C", "2i", 0.122, 0.6087, 0.8579], ["C", "2i", 0.1073, 0.3629, 0.5827], ["C", "2i", 0.1246, 0.2817, 0.696], ["C", "2i", 0.1498, 0.368, 0.1775], ["C", "2i", 0.17, 0.7539, 0.8581], ["C", "2i", 0.213, 0.125, 0.182], ["C", "2i", 0.2158, 0.0574, 0.4262], ["C", "2i", 0.2397, 0.0286, 0.2927], ["C", "2i", 0.2473, 0.4567, 0.586], ["C", "2i", 0.256, 0.9718, 0.5343], ["C", "2i", 0.3029, 0.9126, 0.2682], ["C", "2i", 0.2819, 0.2933, 0.8118], ["C", "2i", 0.3186, 0.8565, 0.5092], ["C", "2i", 0.341, 0.8264, 0.3757], ["C", "2i", 0.4056, 0.4686, 0.7019], ["C", "2i", 0.4224, 0.3858, 0.8141], ["C", "2i", 0.4485, 0.4328, 0.301], ["H", "2i", -0.0154, 0.3528, 0.492], ["H", "2i", 0.015, 0.2095, 0.694], ["H", "2i", 0.0816, 0.566, 0.1658], ["H", "2i", 0.0984, 0.9511, 0.8375], ["H", "2i", 0.1716, 0.1495, 0.4476], ["H", "2i", 0.2092, 0.5438, 0.8729], ["H", "2i", 0.2364, 0.5205, 0.4988], ["H", "2i", 0.2418, 0.9965, 0.6398], ["H", "2i", 0.3251, 0.8944, 0.1663], ["H", "2i", 0.2949, 0.2316, 0.9009], ["H", "2i", 0.354, 0.7917, 0.595], ["H", "2i", 0.3934, 0.7383, 0.3594], ["H", "2i", 0.455, 0.606, 0.0968], ["O", "2i", 0.2743, 0.1246, 0.0896], ["O", "2i", 0.3028, 0.4384, 0.185], ["O", "2i", 0.4526, 0.3576, 0.3933], ["Cl", "2i", 0.3739, 0.8306, 0.8885]], "relaxed_in": "r²SCAN+rVV10", "starting_structure": "a measured one from the Crystallography Open Database"}, "ground_state": {"method": "r²SCAN+rVV10", "program": "our DFT code", "energy_above_hull_meV_per_atom": 232, "magnetic_order": "none"}, "notes_on_the_results": {"notes": ["The remaining notes are on the crystal's structure and ground state.", "Its volume ends 7% smaller than in the measured structure from which it began. The calculation leaves out thermal and zero-point expansion."]}, "run_times": {"this_property": ["Our DFT code, r²SCAN+rVV10 single point with Bader charges (74 atoms, 60 k-points): 66 s on 16 vCPUs (Intel Xeon)."]}}